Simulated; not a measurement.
{"formula": "Sr3ZnPdO6", "space_group": "R-3c", "property": "point defect", "of": {"defect": "Li on Zn's site"}, "method": {"name": "r²SCAN supercell at one k-point, searched from several starting structures in PBEsol, corrected for its size, and set against HSE06's band edges", "program": "VASP 6.6.1, with our DFT code for the band edges and the permittivity, and pydefect 0.10.1 for the correction", "known_error": "Twenty-four acceptors' levels were 0.26 eV from measured ones on average, and mostly too deep, and localised holes were up to 0.8 eV too deep; formation energies were 0.5 eV off for Schottky and Frenkel pairs, nearly all in halides, and a like calculation of neutral oxygen vacancies was 0.8 eV off."}, "notes": ["Charges from +1 to −1 were calculated, in a supercell of 66 atoms whose images lie 9.6 Å apart. There, at one mean-value k-point, away from Γ, VASP relaxed nine defect structures with PBEsol, and then, with r²SCAN, the best at each charge that the defect held. A relaxation stops, often at its first step in the second functional, once it is predicted to gain under 4 meV more in the first or 8 meV in the second, and that gain is counted. One that runs out of steps may have up to 50 meV left. The size correction (after Kumagai and Oba) uses a static permittivity of 13.1 to 14.1 by axis.", "Only the nearest neighbours are listed, so longer bonds may be left out. In such a compound of Pd, HSE06's gap may be too wide as well as too narrow, and the levels' depths err with it. The edges' error also passes into the formation energies of charged states, and of those with a shallow or localised carrier.", "The remaining notes are on the crystal's structure and ground state.", "The gap of an oxide of Zn, Cd, In or tetravalent Sn in r²SCAN is often half the real one."], "caution": "Some of these results are doubtful; see the notes after them.", "values": {"host_band_gap_eV": 3.83, "stable_charges": [0, -1], "further_charges_may_be_stable": true, "transition_levels": [{"charges": "0/-1", "above_valence_band_eV": 0.73, "below_conduction_band_eV": 3.1, "kind": "hole localised at the defect"}], "formation_energy_with_fermi_level_at_valence_band_top_eV": {"+1": 0.95, "0": 0.9, "-1": 1.62}, "formation_energy_with_fermi_level_in_mid_gap_eV": -0.29, "growth_for_these_energies": {"favours_the_defect": "most", "chemical_potentials_from_elements_at_0_K_eV": {"Li": -2.44, "Zn": -2.31}, "in_equilibrium_with": ["O₂ gas at 1000 K and 1 bar", "solid Sr₄PdO₆ from the Materials Project", "solid Li₆ZnO₄ from the Materials Project", "solid Sr₂PdO₃ from the Materials Project"]}, "unpaired_electrons": {"0": 1, "-1": 0}, "capture_of_a_carrier": {"charge_before": 0, "captures": "electron", "zero_phonon_line_eV": 3.1, "relaxation_energy_eV": 0.57, "mean_phonon_energy_meV": 59, "huang_rhys_factor": 9.6, "classical_barrier_to_nonradiative_capture_eV": 2.82, "emission_peak_if_radiative_eV": 2.53, "emission_width_at_300_K_eV": 0.48}}, "structure": {"cell": {"a": 9.607, "c": 11.12}, "sites": [["Sr", "18e", 0.3658, 0, 0.25], ["Zn", "6a", 0, 0, 0.25], ["Pd", "6b", 0, 0, 0], ["O", "36f", 0.0211, 0.1731, 0.3871]], "relaxed_in": "r²SCAN", "starting_structure": "a guess, made by putting other elements into another crystal's structure, and relaxing or resizing it with learned potentials"}, "ground_state": {"method": "r²SCAN", "program": "our DFT code", "energy_above_hull_meV_per_atom": 0, "magnetic_order": "none"}, "notes_on_the_results": {"notes": ["Aligned by the mean electrostatic potential, HSE06's valence-band top lies 0.95 eV below r²SCAN's, and its conduction-band bottom 0.44 eV above r²SCAN's, whose gap is 2.43 eV with the supercell's settings. Unless it is said below, a deep level stays put while those edges move, so its depth changes by that edge's shift.", "At the level (0/−1) the hole is localised on and around one Pd (one with 6 O neighbours). Its energy is taken from the orbital that it empties, in the distorted cell with that orbital filled, since r²SCAN would spread it out, and moves with the valence-band top from r²SCAN to HSE06. It isn't known whether the defect can turn positive, since no starting structure put a second hole into the first one's distortion.", "At a charge of −1, it has 6 O at 2.21 to 2.32 Å, where Zn had 6 O at 2.19 Å. At a charge of 0 the defect has the localised hole. 42% of its orbital is on one Pd, with 39% in all on three O nearby. The Pd's 6 bonds to O, of 2.02 Å, shorten by between 0.00 and 0.07 Å. Farther out, one Li at 2.73 Å moves most, by 0.17 Å.", "At a charge of +1 it or the atoms near it can rearrange, but the best such structure that was found misses being stable by 0.05 eV where it comes nearest: it has 6 O at 1.94 to 2.35 Å, where Zn had 6 O at 2.19 Å, and lies 0.3 Å off the site, and 2 O atoms have moved 0.7 Å towards the defect's site, and two O have formed a bond of 1.49 Å.", "At a charge of 0 the defect can capture an electron from the conduction-band bottom, which frees 3.10 eV. The atoms then move, by 1.6 amu^½ Å in mass-weighted distance, and give 0.57 eV to phonons, so the emission peaks at 2.53 eV. Of that relaxation, 0.25 eV is the correction for the cell's size, mostly for the ions' polarisation beyond it. The motion and its forces are only those within the cell. By the forces that set off that motion, the phonons' mean energy is 59 meV, and so the Huang–Rhys factor is 9.6. That makes the band 0.43 eV wide at half its height in the cold, and 0.48 eV at 300 K. The two states' parabolas cross 2.8 eV up, which is the classical barrier to capture without light. Any error in HSE06's gap passes into these energies. Stiff modes rule the phonons' mean energy, so the Huang–Rhys factor is a lower bound. The electron is taken from its band's edge, though by this method it first traps itself in this crystal, by 0.93 eV, which would lower the zero-phonon line by as much. In our tests in GaN, this method's emission peaks were 0.15 to 0.9 eV too low.", "By this method a hole also traps itself in the perfect crystal, by perhaps 0.23 eV, so no more than the rest of its depth binds it to the defect.", "O₂ is taken as no richer than at 1000 K and 1 bar, and all else is at 0 K. With the Fermi level less than 2.20 eV below the conduction-band bottom its energy is below zero, so it would form until it had pushed the Fermi level back."]}, "run_times": {"this_property": ["Our DFT code, r²SCAN single point (22 atoms, 32 k-points): 18 s on 4 vCPUs (Intel Xeon).", "Our DFT code, HSE06 single point with band energies (22 atoms, 32 k-points, bands at 1 k-point): 82 s on 16 vCPUs (Intel Xeon).", "Our DFT code, r²SCAN single point with band energies (22 atoms, 80 k-points, bands at 4 k-points): 24 s on 4 vCPUs (Intel Xeon).", "Our DFT code, r²SCAN DFPT Γ-point phonons, permittivity and Born charges with their ground state (22 atoms, 54 k-points, further k-points of its own for the field's response): 45 s on 16 vCPUs (AMD EPYC).", "pydefect, finite-size charge corrections, 12 runs: 2 to 4 s each on 4 vCPUs, summing to 30 s.", "Its runs, timed or not, include those on the perfect crystal, and any on an element, but not those behind its hull of competing phases."]}}